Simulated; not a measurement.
{"formula": "Ca2Sb2S5", "space_group": "P2_1/c", "property": "point defect", "of": {"defect": "Li on Ca's site", "site": ["Ca", "4e", 0.1059, 0.2211, 0.3068]}, "method": {"name": "r²SCAN+rVV10 supercell at one k-point, searched from several starting structures in PBEsol, corrected for its size, and set against HSE06's band edges", "program": "VASP 6.6.1, with our DFT code for the band edges and the permittivity, and pydefect 0.10.1 for the correction", "known_error": "Twenty-four acceptors' levels were 0.26 eV from measured ones on average, and mostly too deep; formation energies were 0.5 eV off for Schottky and Frenkel pairs, nearly all in halides, and a like calculation of neutral oxygen vacancies was 0.8 eV off."}, "notes": ["Charges from +1 to −1 were calculated, in a supercell of 72 atoms whose images lie 11.4 Å apart. There, at one mean-value k-point, away from Γ, VASP relaxed eleven defect structures with PBEsol, and then, with r²SCAN+rVV10, the best at each charge that the defect held. A relaxation stops, often at its first step in the second functional, once it is predicted to gain under 4 meV more in the first or 8 meV in the second, and that gain is counted. One that runs out of steps may have up to 50 meV left. The size correction (after Kumagai and Oba) uses a static permittivity of 12.1 to 19.0 by axis. Of two sites it is on the one that is lowest at a charge of −1, by 0.14 eV in PBEsol. Its other charges were started only there, and on another site its levels may differ.", "Only the nearest neighbours are listed, so longer bonds may be left out.", "The remaining notes are on the crystal's structure and ground state.", "The gap in r²SCAN+rVV10 is typically 20 to 30% too narrow, by our tests."], "values": {"host_band_gap_eV": 2.14, "stable_charges": [0, -1], "transition_levels": [{"charges": "0/-1", "above_valence_band_eV": 0.03, "below_conduction_band_eV": 2.12, "kind": "shallow acceptor"}], "formation_energy_with_fermi_level_at_valence_band_top_eV": {"+1": 1.04, "0": 0.93, "-1": 0.96}, "formation_energy_with_fermi_level_in_mid_gap_eV": -0.11, "growth_for_these_energies": {"favours_the_defect": "most", "chemical_potentials_from_elements_at_0_K_eV": {"Li": -2.37, "Ca": -4.97}, "in_equilibrium_with": ["elemental S", "solid CaS from the Materials Project", "solid Sb₂S₃ from the Materials Project", "solid LiSbS₂ from our own calculations"]}}, "structure": {"cell": {"a": 15.04, "b": 5.689, "c": 11.33, "beta": 111.17}, "sites": [["Ca", "4e", 0.1059, 0.2211, 0.3068], ["Ca", "4e", 0.3342, 0.231, 0.1672], ["Sb", "4e", 0.124, 0.7421, 0.5721], ["Sb", "4e", 0.3846, 0.6596, 0.9467], ["S", "4e", 0.0976, 0.7225, 0.2754], ["S", "4e", 0.1209, 0.191, 0.0633], ["S", "4e", 0.2983, 0.7309, 0.1581], ["S", "4e", 0.3044, 0.2206, 0.4033], ["S", "4e", 0.4998, 0.0111, 0.6534]], "relaxed_in": "r²SCAN+rVV10", "starting_structure": "a measured one from the Crystallography Open Database"}, "ground_state": {"method": "r²SCAN+rVV10", "program": "our DFT code", "energy_above_hull_meV_per_atom": 1, "magnetic_order": "none"}, "notes_on_the_results": {"notes": ["Aligned by the mean electrostatic potential, HSE06's valence-band top lies 0.21 eV below r²SCAN+rVV10's, and its conduction-band bottom 0.21 eV above r²SCAN+rVV10's, whose gap is 1.72 eV with the supercell's settings. These values leave out spin–orbit coupling, which narrows the ground state's gap by 0.05 eV. Unless it is said below, a deep level stays put while those edges move, so its depth changes by that edge's shift.", "The level (0/−1) is shallow: no deeper state of its hole was found by a search that began in PBEsol, and a hydrogen-like model with a calculated band mass of 0.43 free-electron masses binds it by roughly 0.026 eV. No positive state was found to be stable in the gap (though the crossing (+1/−1) lies only 0.04 eV inside the valence band).", "At a charge of −1, it has 6 S at 2.67 to 2.89 Å, where Ca had 6 S at 2.78 to 2.88 Å.", "At a charge of +1 it or the atoms near it can rearrange, but the best such structure that was found misses being stable by 0.11 eV where it comes nearest: it has 5 S at 2.47 to 2.99 Å, where Ca had 6 S at 2.78 to 2.88 Å (of which 1 S is now 3.48 Å away), and lies 0.7 Å off the site, and one S atom has moved 1.3 Å towards the defect's site, and two S have formed a bond of 2.11 Å.", "With the Fermi level less than 1.18 eV below the conduction-band bottom its energy is below zero, so it would form until it had pushed the Fermi level back."]}, "run_times": {"this_property": ["Our DFT code, r²SCAN single point (36 atoms, 12 k-points): 28 s on 4 vCPUs (AMD EPYC).", "Our DFT code, r²SCAN single point (36 atoms, 48 k-points): 23 s on 16 vCPUs (AMD EPYC).", "Our DFT code, r²SCAN single point with band energies, 6 runs (36 atoms, 12 k-points): from 13 s (bands at 10 k-points) to 52 s (bands at 60 k-points) on 16 vCPUs (AMD EPYC), summing to 2.6 min.", "Our DFT code, HSE06 single point with band energies (36 atoms, 12 k-points, bands at 2 k-points): 3.6 min on 32 vCPUs (Intel Xeon).", "Our DFT code, r²SCAN single point with band energies (36 atoms, 30 k-points, bands at 4 k-points): 25 s on 16 vCPUs (Intel Xeon).", "Our DFT code, r²SCAN DFPT Γ-point phonons, permittivity and Born charges with their ground state (36 atoms, 18 k-points): 92 min on 16 vCPUs (Intel Xeon).", "pydefect, finite-size charge corrections, 14 runs: 2 to 5 s each on 4 vCPUs, summing to 34 s.", "Its runs, timed or not, include those on the perfect crystal, and any on an element, but not those behind its hull of competing phases."]}}